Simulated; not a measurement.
{"formula": "CrTi2S4", "space_group": "C2/m", "property": "magnetocrystalline anisotropy and orbital moments", "method": {"name": "r²SCAN with spin–orbit coupling, in the projected form, by second variation, summed by tetrahedra", "program": "dft", "known_error": "On 20 ferromagnetic metals in our tests, given their measured structures and orders, it had the measured easy direction for 16 and the anisotropy constant within a factor of two for 10, but another order can reverse its sign. r²SCAN has no unique form for spins that can tilt. On 60 random magnets with small cells, in the DFT code but with smearing, older PAW data and coarser k-meshes, the spin–orbit part in its multicollinear form, which we trust less, differed from the projected form's by a median of 21%, and had the other sign for 6. In the projected form, second variation came within 10% of self-consistent runs for 56 of the 58 of those that had both."}, "notes": ["The anisotropy is for 0 K, and includes the dipolar energy. We haven't tested the orbital moments against measurements.", "The remaining notes are on the crystal's structure and ground state.", "Without a U, r²SCAN can turn an insulating sulfide or selenide with moments into a metal, as r²SCAN did GaV₄S₈ in our tests, though most such metals had no gap in HSE06 either.", "r²SCAN can give a metal moments that are too large, or that the real one lacks, and can choose the wrong order."], "values": {"anisotropy_constant_MJ_per_m3": 0.016, "anisotropy_energy_meV_per_magnetic_atom": 0.012, "easy_axis": "b", "hard_axis": "[0.69 0 1]", "direction_is_clear_of_the_k_point_error": true, "orbital_moments_μB": {"spins along b": {"Cr": -0.012, "Ti": -0.009}, "spins along [−0.12 0 1]": {"Cr": -0.013, "Ti": -0.008}}}, "structure": {"cell": {"a": 13.146, "b": 3.436, "c": 5.944, "beta": 117.51}, "sites": [["Cr", "2a", 0, 0, 0], ["Ti", "4i", 0.2576, 0, 0.2446], ["S", "4i", 0.1216, 0, 0.7921], ["S", "4i", 0.371, 0, 0.7103]], "relaxed_in": "r²SCAN", "starting_structure": "a calculated one from the Alexandria database"}, "ground_state": {"method": "r²SCAN", "program": "dft", "energy_above_hull_meV_per_atom": 3, "magnetic_order": "antiferromagnetic"}, "notes_on_the_results": {"notes": ["In the calculated order, spins are parallel out to 5.94 Å, and opposed in all of the Cr–Cr pairs at 6.74 Å and in all at 6.79 Å. The real crystal's pattern can be another.", "Spin–orbit coupling is added to the collinear state by second variation. In r²SCAN the spin moments within atomic spheres are Cr ±3.10, Ti ±0.31 μB. The magnetic atoms are taken to be those of Cr.", "The easiest direction is b. Spins along [−0.12 0 1] cost 0.0120 meV per magnetic atom more, and along [0.69 0 1], the hardest, 0.2050. The barrier between the first two is K = 0.0162 MJ/m³, to within about 0.0016 from the k-points and how they are summed.", "In meV per magnetic atom, the energy along [−0.12 0 1] less that along b is made of −0.0257 from spin–orbit coupling in second variation with smearing, +0.0023 from removing the smearing and +0.0355 from the dipolar fields between the atoms (without a sample's shape). Half the change in each element's spin–orbit energy is Cr −0.0188, Ti +0.0009, S −0.0079. That splits what two elements cause together equally between them, and would add up to the first part if second order were exact.", "Orbital moments are means over a site's atoms, projected on orthogonalised (Löwdin) atomic orbitals, in second variation, and positive where parallel to the atom's spin.", "The dipolar part is summed over the spin density of the run without spin–orbit coupling. It leaves out each atom's field on itself, taking an atom to be all the points that lie nearest to it. With touching spheres as the atoms, it would be +0.0356 meV per magnetic atom, in place of +0.0355.", "In its projected form, r²SCAN sees the spin density only along the direction that is being tested, so a tilt of the spins away from that direction has no exchange field.", "The finest k-mesh has 1,536 points. The directions' energies are summed on it by tetrahedra, which have no smearing but converge more slowly with the k-mesh. The density, the spin and orbital moments and the elements' shares have a Gaussian smearing of 0.1 eV. The PAW data and the cutoff, of 528 eV, are the defaults of the DFT code."]}, "run_times": {"this_property": ["r²SCAN single point (14 atoms, 192 k-points, spin-polarised): 26 s on 8 vCPUs (Intel Xeon).", "NumPy and SciPy, dipolar sum over the spin density: 7 s on 8 vCPUs (Intel Xeon).", "r²SCAN single point with force-theorem magnetic anisotropy, continued from the converged state (14 atoms, 192 k-points, 1,536-point k-mesh for the non-self-consistent bands, spin-polarised): 3.5 min on 8 vCPUs (Intel Xeon).", "Together these used 32 vCPU-minutes."]}}